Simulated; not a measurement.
{"formula": "MgTiCo4", "space_group": "F-43m", "property": "surface energy and work function", "of": {"face": "(1 1 1)", "terminations": ["3 Co, with Ti at 1.46 Å beneath it as cut", "Mg, with Co at 0.49 Å beneath it as cut"]}, "method": {"name": "r²SCAN on a slab", "program": "dft", "known_error": "In our r²SCAN tests on four faces of Fe and Ni, work functions were 0.25 to 1.0 eV too low, and Fe's mean surface energy matched measurement; other magnets' are untested."}, "notes": ["The slab was started in the crystal's magnetic order, and no other was tried at the face.", "The surface stress is rough: in our test on one face of a metal, it went from 0.8 to 1.9 N/m with the mesh and the thickness.", "The moments are sizes, for each element's outermost atoms, however deep those lie. Each is within a sphere whose radius is about 0.4 of its atom's shortest bond, so a change in that bond at the face changes the value by that alone.", "The cut breaks 30.5 Mg–Co (2.79 Å), 15.3 Co–Co (2.39 Å), 15.3 Ti–Co (2.79 Å) and 5.1 Mg–Ti (2.92 Å) bonds per nm², for the two new faces together.", "The slab's two sides differ, so its energy and stress are their means, and any pair of numbers is in the order of the terminations.", "The slab is bare and stoichiometric. A learned potential (PET-OMat) chose its cut and starting positions, from which r²SCAN relaxed it, with its middle held. A reconstruction may have been missed, and no other thickness was tried.", "The remaining notes are on the crystal's structure and ground state.", "r²SCAN puts the magnetic metals Cr, Fe and Co too low in energy beside many of their compounds, so one that has been made can seem unstable, most of all where that element is among its competing phases.", "r²SCAN can give a metal moments that are too large, or that the real one lacks, and can choose the wrong order."], "values": {"mean_surface_energy_J_per_m2": 2.17, "work_function_eV": [4.95, 3.94], "mean_tensile_surface_stress_averaged_over_directions_N_per_m": 1.9, "outer_atoms_move_out_from_slab_middle_A": [{"Co": -0.07}, {"Mg": 0.14}], "moment_within_spheres_of_topmost_atoms_μB": [{"Co": 1.81, "Ti": 1.04}, {"Co": 1.83, "Ti": 1.01}], "their_moment_within_spheres_in_the_crystal_μB": [{"Co": 1.71, "Ti": 0.82}, {"Co": 1.71, "Ti": 0.82}]}, "structure": {"cell": {"a": 6.738}, "sites": [["Mg", "4a", 0, 0, 0], ["Ti", "4c", 0.25, 0.25, 0.25], ["Co", "16e", 0.6246, 0.6246, 0.6246]], "relaxed_in": "r²SCAN", "starting_structure": "a calculated one from the Alexandria database", "slab": {"atoms": 18, "thickness_A": 11.7, "surface_cell": {"a": 4.76, "b": 4.76, "gamma": 120.0}}}, "ground_state": {"method": "r²SCAN", "program": "dft", "energy_above_hull_meV_per_atom": 26, "magnetic_order": "ferrimagnetic"}, "notes_on_the_results": {"notes": ["Another cut of this face gives 2.17 J/m², as the mean of its two sides."]}, "run_times": {"this_property": ["The learned potential PET-OMat, first guess at the structure, which DFT may not use (6 atoms): 12 s on 4 vCPUs (AMD EPYC).", "The learned potential PET-OMat, screening and relaxations of candidate slabs, 3 runs (at most 96 atoms): from 40 s (1 face) to 1.9 min (7 faces) on 16 vCPUs, summing to 3.4 min.", "r²SCAN relaxation in a fixed cell, 6 runs (spin-polarised, cell with vacuum): from 35 s (18 atoms, 64 k-points, 5 steps) to 11 min (36 atoms, 40 k-points, 7 steps) on 16 vCPUs (Intel Xeon), summing to 25 min.", "r²SCAN single point, 8 runs (spin-polarised): from 31 s (18 atoms, 144 k-points, cell with vacuum) to 3.6 min (30 atoms, 108 k-points, cell with vacuum) on 16 vCPUs, summing to 14 min.", "r²SCAN single point, 3 runs (6 atoms, spin-polarised): from 93 s (2,448 k-points) to 2.9 min (3,024 k-points) on 4 vCPUs (AMD EPYC), summing to 6.0 min.", "Together these used 12 vCPU-hours.", "These runs were for 6 cuts of its faces together."]}}